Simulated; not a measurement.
{"formula": "BaMgPd2In4", "space_group": "Amm2", "property": "electric field gradients and quadrupole couplings", "method": {"name": "r²SCAN", "program": "our DFT code", "known_error": "In our tests on 74 crystals, 83 quadrupole couplings of various elements lay typically 10% from the measured ones, and within 25% four times in five, though small ones can be far off."}, "notes": ["The gradients are for atoms at rest. Vzz is the tensor's principal value of largest size. A coupling is the size of eQVzz/h, for the isotope's tabulated quadrupole moment Q (Stone, IAEA, INDC(NDS)-0833, 2021). A site's number counts its element's sites in the structure's order.", "Spin–orbit coupling is left out, which can move the gradients at and beside In. In our tests it moved some heavy elements' by next to nothing, and Bi's in Bi₂Se₃ by over half."], "caution": "Some of these results are doubtful; see the notes after them.", "values": {"sites": {"Ba": {"Vzz_1e21_V_per_m2": -4.92, "asymmetry": 0.68, "isotope": "137Ba", "quadrupole_coupling_size_MHz": 28.1, "highest_NQR_line_MHz": 15.1}, "Mg": {"Vzz_1e21_V_per_m2": -1.44, "asymmetry": 0.65, "isotope": "25Mg", "quadrupole_coupling_size_MHz": 6.91, "highest_NQR_line_MHz": 1.94}, "Pd1": {"Vzz_1e21_V_per_m2": 11.1, "asymmetry": 0.19, "isotope": "105Pd", "quadrupole_coupling_size_MHz": 177, "highest_NQR_line_MHz": 52.6}, "Pd2": {"Vzz_1e21_V_per_m2": 3.91, "asymmetry": 0.66, "isotope": "105Pd", "quadrupole_coupling_size_MHz": 62.3, "highest_NQR_line_MHz": 17.5}, "In1": {"Vzz_1e21_V_per_m2": -7.25, "asymmetry": 0.27, "Vzz_axis": "towards a neighbouring Pd", "isotope": "115In", "quadrupole_coupling_size_MHz": 135, "highest_NQR_line_MHz": 22.4}, "In2": {"Vzz_1e21_V_per_m2": 9.41, "asymmetry": 0.05, "Vzz_axis": "at 82° to its shortest bond (to Pd)", "isotope": "115In", "quadrupole_coupling_size_MHz": 176, "highest_NQR_line_MHz": 29.3}}}, "structure": {"cell": {"a": 8.011, "b": 4.574, "c": 10.305}, "sites": [["Ba", "2a", 0, 0, 0], ["Mg", "2b", 0.5, 0, 0.1234], ["Pd", "2a", 0, 0, 0.2812], ["Pd", "2b", 0.5, 0, 0.856], ["In", "4c", 0.218, 0, 0.7055], ["In", "4c", 0.3133, 0, 0.4097]], "relaxed_in": "r²SCAN", "starting_structure": "a calculated one from the Open Quantum Materials Database"}, "ground_state": {"method": "r²SCAN", "program": "our DFT code", "energy_above_hull_meV_per_atom": 110, "magnetic_order": "none"}, "notes_on_the_results": {"notes": ["By Löwdin's projections, In1's p orbital along the axis of Vzz holds 0.75 electrons, and the two across it 0.69 each on average; In2's p orbital along the axis of Vzz holds 0.72 electrons, and the two across it 0.78 each on average. These counts move charge from anions to cations, so they compare only between sites with like neighbours, and to about 0.03 electron. In our tests an imbalance of under 0.2 electron followed the gradient poorly.", "The gradient at Pd1 and Pd2 is what is left of large parts that cancel. In our repeats of gradients over 0.3 × 10²¹ V/m² that passed our other checks, our DFT code's and VASP's sizes differed by over a quarter at 3 of 36 sites of Pd and 12 of 55 of Pt.", "At Ba, Mg, Pd1 and Pd2, a coarser mesh of k-points may change the gradient by up to a quarter, or by 0.04 × 10²¹ V/m² where it is small."]}, "run_times": {"this_property": ["Our DFT code, r²SCAN single point with electric field gradients, 2 runs (8 atoms): 18 s (1,024 k-points) and 30 s (2,160 k-points) on 16 vCPUs (AMD EPYC).", "Our DFT code, r²SCAN single point (8 atoms, 480 k-points): 57 s on 4 vCPUs (Intel Xeon).", "Together these used 17 vCPU-minutes."]}}